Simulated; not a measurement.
{"formula": "NbCuGaAl", "space_group": "Pmmm", "property": "orbital make-up of the electronic states", "method": {"name": "r²SCAN, with Löwdin's projections of the states", "program": "our DFT code", "known_error": "In our tests on 61 crystals, our DFT code and VASP agreed within 0.05 eV on a centre and 1 point on a share nine times in ten, but another choice of orbitals often changes a share by 10 to 60% of itself, and typically moves a centre by 0.1 eV, or by 0.3 for an early metal's d and 0.7 for a metal's p."}, "notes": ["Our DFT code projects the states on free atoms' orbitals, made orthogonal by Löwdin's method, and our own script averages over energy, so counts and shares are approximate.", "A shell's centre is the mean energy of the middle 80% of its filled states, over all its element's atoms, and its marks are the means around their 10% and 90% points. Its count includes its share of the bonds, so a formally empty shell has one too.", "Energies are from the Fermi level, and states are counted down to −12 eV, or −17 for Nb 4d, Ga 4s, Ga 4p and Al 3p. A shell may have gaps between its marks, so its centre is a mean and needn't be a level. Weight in a distant band can pull a mark far out, and the centre too.", "Densities of states are of both spins, and are converged to about 5%, except beside narrow peaks and in dips. Those at the Fermi level are averaged over about 0.1 eV, so beside a steep edge they take in its tail.", "The rest of the states lies in shells that aren't named, such as most elements' outer s, or in no orbital, as between the atoms. Most metals' empty p shells aren't projected on, so their neighbours' counts and shares take in part of that weight."], "values": {"filled_shells": {"Nb 4d": {"electrons_per_atom": 4.7, "centre_eV": -2.52, "lower_mark_eV": -5.9, "upper_mark_eV": -0.6}, "Cu 3d": {"electrons_per_atom": 9.7, "centre_eV": -3.4, "lower_mark_eV": -4.4, "upper_mark_eV": -2.1}, "Ga 4s": {"electrons_per_atom": 1.0, "centre_eV": -7.46, "lower_mark_eV": -9.8, "upper_mark_eV": -3.4}, "Ga 4p": {"electrons_per_atom": 2.3, "centre_eV": -3.9, "lower_mark_eV": -7.5, "upper_mark_eV": -1.3}, "Al 3p": {"electrons_per_atom": 2.1, "centre_eV": -4.04, "lower_mark_eV": -8.5, "upper_mark_eV": -1.3}}, "states_at_the_fermi_level_per_eV_per_atom": 0.22, "mean_states_per_eV_per_atom_in_ranges_from_the_fermi_level": {"−1.5 to 0 eV": 0.42, "−0.3 to 0 eV": 0.27, "0 to 0.3 eV": 0.18, "0 to 1.5 eV": 0.39}, "shares_at_the_fermi_level_percent": {"Nb 4d": 64, "Ga 4p": 12, "Al 3p": 9, "Cu 3d": 8, "Ga 4s": 1, "the rest": 7}, "states_at_the_fermi_level_per_eV_per_atom_of_its_element": {"Nb 4d": 0.55, "Cu 3d": 0.068, "Ga 4s": 0.005, "Ga 4p": 0.1, "Al 3p": 0.077}}, "structure": {"cell": {"a": 3.776, "b": 3.914, "c": 3.971}, "sites": [["Nb", "1a", 0, 0, 0], ["Cu", "1g", 0, 0.5, 0.5], ["Ga", "1f", 0.5, 0.5, 0], ["Al", "1d", 0.5, 0, 0.5]], "relaxed_in": "r²SCAN", "starting_structure": "a calculated one from the Alexandria database"}, "ground_state": {"method": "r²SCAN", "program": "our DFT code", "energy_above_hull_meV_per_atom": 29, "magnetic_order": "none"}, "notes_on_the_results": {"notes": ["Within 1.5 eV of the Fermi level the density of states, per eV and atom and averaged over about 0.1 eV, is highest (0.69) at the upper end of that range. Within 1.5 eV of the Fermi level it is lowest (0.18) at +0.15 eV."]}, "run_times": {"this_property": ["Our DFT code, r²SCAN single point with density of states (4 atoms, 810 k-points, 17×17×17 k-mesh for the density of states): 29 s on 4 vCPUs (AMD EPYC)."]}}